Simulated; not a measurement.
{"formula": "CsAs", "space_group": "P-62m", "property": "band gap", "method": {"name": "HSE06, without phonons or spin–orbit coupling, but for the values that name the coupling", "program": "dft", "known_error": "In our tests on 150 semiconductors to which it gave 1 to 4 eV, HSE06 missed the measured gap by 0.3 eV on average, and was up to about 1 eV too narrow in ionic ones."}, "notes": ["HSE06's band edges were sought on its k-mesh, at points where the ground state's bands lie at or near their edges, and where its own levels pointed to a narrower gap. So a place that symmetry doesn't fix is usually taken from those bands, and is only rough.", "Coordinates of k are in the reciprocal axes of the conventional cell.", "The remaining notes are on the crystal's structure and ground state.", "A real form can lie above another if it is made at high pressure or temperature. DFT can also misrank two forms, as r²SCAN puts rutile above anatase, and hcp Co above bcc."], "values": {"band_gap_eV": 1.2, "gap_type": "indirect", "valence_top_at": "M", "conduction_bottom_at": "near k = (0.2, 0, 0)", "least_direct_gap_eV": 1.28, "least_direct_gap_at": "M", "band_gap_with_spin_orbit_eV": 1.2}, "structure": {"cell": {"a": 12.114, "c": 10.5}, "sites": [["Cs", "2e", 0, 0, 0.1782], ["Cs", "4h", "1/3", "2/3", 0.1784], ["Cs", "6i", 0.3015, 0, 0.2683], ["Cs", "6i", 0.6291, 0, 0.316], ["As", "3f", 0.5337, 0, 0], ["As", "3g", 0.8834, 0, 0.5], ["As", "6j", 0.1176, 0.7695, 0], ["As", "6k", 0.2236, 0.5435, 0.5]], "relaxed_in": "r²SCAN+rVV10", "starting_structure": "a measured one from the Crystallography Open Database"}, "ground_state": {"method": "r²SCAN+rVV10", "program": "dft", "energy_above_hull_meV_per_atom": 24, "band_gap_eV": 0.69, "magnetic_order": "none"}, "notes_on_the_results": {"notes": ["At their nearest, the two edges' k-points lie 0.18 Å⁻¹ apart.", "Spin–orbit coupling doesn't change the gap in r²SCAN on this structure, and so is taken not to change HSE06's.", "The remaining notes are on the crystal's structure and ground state.", "The crystal lies 24 meV per atom above another structure of this formula, one built by analogy with a form of CsSb, in space group P2_1/c."]}, "run_times": {"this_property": ["HSE06 single point with band energies (36 atoms, 2×2×2 k-mesh, bands at 3 k-points): 73 s on 32 vCPUs (AMD EPYC).", "r²SCAN single point (36 atoms, 12 k-points): 28 s on 4 vCPUs (AMD EPYC).", "r²SCAN single point (36 atoms, 36 k-points): 19 s on 16 vCPUs (AMD EPYC).", "r²SCAN single point with band energies, 2 runs (36 atoms, 3×3×3 k-mesh): 53 s (bands at 26 k-points) and 77 s (bands at 41 k-points) on 16 vCPUs (AMD EPYC).", "r²SCAN+SOC single point with band energies (36 atoms, 3×3×3 k-mesh, with a search for the band edges over many further k-points): 7.6 min on 16 vCPUs (Intel Xeon).", "Together these used 3.4 vCPU-hours.", "Of these, the runs added for a study of the band edges with spin–orbit coupling (methods run: r²SCAN, r²SCAN+SOC) used 2.7 vCPU-hours.", "A calculation may also rest on runs that weren't added for it."]}}